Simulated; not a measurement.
{"formula": "TiFeIrAl", "space_group": "F-43m", "property": "dielectric response", "method": {"name": "r²SCAN perturbation theory, at 0 K", "program": "dft", "known_error": "In our tests against measurements, in r²SCAN, electronic permittivities over 5, in transition metals' compounds, were typically 16% too high (12 crystals), and static ones over 40 were from 6 to 130% too high, the largest worst (8, mostly measured at room temperature)."}, "notes": ["In our tests on crystals that have gaps under 1.5 eV and no Pb or Bi, the electronic permittivity was up to 40% off.", "The indices and the reflectance, at normal incidence, hold well below the gap and above the vibrations, and the polarisability is by Clausius and Mossotti's relation.", "The listed frequencies are harmonic, at Γ and transverse, with each degenerate set given once. Stability away from Γ wasn't calculated.", "The static permittivity is for a cell that keeps its shape, so it leaves out any part from a piezoelectric strain.", "The values leave out spin–orbit coupling.", "The remaining notes are on the crystal's structure and ground state.", "In an intermetallic compound, boride, carbide or silicide of a transition metal, the gap in r²SCAN can be too wide as well as too narrow."], "caution": "Some of these results are doubtful; see the notes after them.", "values": {"static_permittivity": 44.7, "electronic_permittivity": 28.5, "ionic_permittivity": 16.2, "refractive_index": 5.34, "principal_refractive_indices": [5.338, 5.338, 5.338], "birefringence": 0.0, "reflectance_below_the_gap": 0.468, "electronic_polarisability_Å3_per_formula_unit": 11.3, "static_permittivity_tensor": [[44.7, 0, 0], [0, 44.7, 0], [0, 0, 44.7]], "electronic_permittivity_tensor": [[28.5, 0, 0], [0, 28.5, 0], [0, 0, 28.5]], "born_charges_e": [{"site": "Ti", "mean": 5.51}, {"site": "Fe", "mean": -4.13}, {"site": "Ir", "mean": -4.41}, {"site": "Al", "mean": 3.03}], "infrared_active_frequencies_cm-1": [241, 279, 345], "permittivity_that_each_adds": [1.16, 13.8, 1.25], "other_optical_frequencies_cm-1": [], "highest_polar_longitudinal_frequency_cm-1": 368}, "structure": {"cell": {"a": 5.946}, "sites": [["Ti", "4a", 0, 0, 0], ["Fe", "4c", 0.25, 0.25, 0.25], ["Ir", "4d", 0.75, 0.75, 0.75], ["Al", "4b", 0.5, 0.5, 0.5]], "relaxed_in": "r²SCAN", "starting_structure": "a calculated one from the Open Quantum Materials Database"}, "ground_state": {"method": "r²SCAN", "program": "dft", "energy_above_hull_meV_per_atom": 0, "magnetic_order": "none"}, "notes_on_the_results": {"notes": ["The k-mesh may be coarse for the vibrations. It wasn't refined further, since a small error in their forces would change the static permittivity by under 4%.", "The least direct gap is only 0.66 eV in r²SCAN, whose gaps are usually too narrow, so the electronic permittivity and the figures that grow with it may be too large. In our tests r²SCAN's ε∞ was 7% above measurement in GaAs, but 29% in Cu₂O, whose band edge has d states.", "Of the 16.2 that the ions add to the mean permittivity, 13.8 comes from the vibration at 279 cm⁻¹ (kinetic energy 60% Ti and 37% Fe). The lowest vibration that adds 0.1 or more is at 241 cm⁻¹ (42% Fe, 39% Ir and 14% Ti), and adds 1.16. The polar vibrations' mean frequency, weighted by what each adds and taken over inverse squares, is 280 cm⁻¹.", "The lowest optical vibration's kinetic energy is 42% Fe, 39% Ir and 14% Ti, and the highest one's 84% Al and 11% Ti."]}, "run_times": {"this_property": ["r²SCAN DFPT Γ-point phonons, permittivity and Born charges with their ground state (4 atoms, 9×9×9 k-mesh, 14×14×14 k-mesh for the density and further k-points of its own for the field's response): 46 s on 4 vCPUs (AMD EPYC)."]}}